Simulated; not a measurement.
{"material": "amorphous HfSiO₄ on SiGe", "family": "amorphous insulators on silicon, germanium and other cubic channels", "design": {"channel": "SiGe", "host": "Si", "guest": "Hf", "share": 0.5, "nitrogen": 0}, "what": "one periodic stack of amorphous HfSiO₄ and SiGe(001), with two interfaces", "formula": "Hf21Ge44O100Si65", "method": "A stack is periodic, with two abrupt interfaces on SiGe(001), and has no native oxide, interlayer, hydrogen or fixed charge. The insulator has just enough extra anions to take the electrons of the faces' cut bonds. The channel is an unstrained, ordered cell of eight atoms, and not a random alloy. The insulator was melted and quenched between the faces by the learned potential PET-MAD, with every mass set to 25 u, under restraints that keep the channel whole, its back bonds free of anions, the anions apart and the film unpolarised. Then r²SCAN relaxed it for up to about eight steps at one k-point, with the channel's inner planes held, and lined up the two sides by the potentials at their atoms. The insulator's edges are medians over 6 cells of the glass alone, which PET-MAD quenched and r²SCAN relaxed. They are from PBE0 with 1/ε∞ of exact exchange, in one snapshot of PET-MAD's zero-point and 300 K vibrations. The channel's edges are HSE06's at r²SCAN's lattice, with the valence edge raised as spin–orbit coupling raises r²SCAN's. The code is our DFT code, but for the channel's lattice and spin–orbit shift and the glass's ε∞, which are VASP's.", "check_against_measurements": {"summary": "This method failed its check, against internal photoemission from one group on 12 channels and photoemission from seven groups on silicon. Between channels, a change in the insulator's conduction edge over the channel's valence edge was 0.68 eV off (root mean square), where 0.5 was allowed and predicting no change gives 0.70. A change of insulator was 0.69 eV off for electrons, against 0.64, and 0.87 for holes, against 0.92. Without silica, both were about twice as far off as predicting no change. Against internal photoemission, the conduction edges of insulators other than silica lay 0.5 eV too low on silicon, on average, and 0.5 eV too high on germanium. Barriers for holes were 0.7 eV too high on average, and Al₂O₃'s and HfO₂'s on silicon 0.9 to 2.3 eV too high. Nine of the alloy channels weren't compared, SiGe among them. The channel's gap, which the barrier for electrons subtracts, is unchecked, as are the density, the permittivity and the bonds.", "properties": {}}, "caveats": ["The potential feels no long-range field, and it sets where the ions near the interface end up, and so the interface's dipole. Melting eight pairs again in r²SCAN moved their mean barriers by up to 0.7 eV, and the standard errors leave that out.", "A stack has a gap if r²SCAN gives it over 0.3 eV at its one k-point. The others are averaged in, and the mean is unsound if they are the majority.", "By our own rule, a cell is partly crystallised if its cations' strongest Bragg peak is over half a perfect crystal's. Glassy ones have 0.15 to 0.4 of it, and some lie between.", "The hybrid's gaps of these glasses can miss those of real films by about 2 eV either way. Silica's is 9.9 eV against a measured 8.9 (Afanas'ev and Stesmans, 2000)."], "this_stack": {"electron_barrier_ev": 2.84, "hole_barrier_ev": 3.84, "r2scan_gap_at_one_k_point_ev": 0.745}, "mean_of_all_stacks": {"electron_barrier_ev": 2.623, "hole_barrier_ev": 4.057, "percent_with_a_gap": 90.0}, "partly_crystallised": false, "strongest_bragg_peak_of_the_cations": 0.197, "mean_atom_of_the_channel_faces": {"bonds_to_insulator_anions": 2.0, "bonds_to_insulator_cations": 0.0, "bonds_along_the_face": 0.0, "share_with_under_four_bonds": 0.062}, "largest_force_left_ev_angstrom": 0.109, "quench_ps": 13.8, "structure_from_learned_potential": {"lattice_angstrom": [[11.106, 0.0, 0.0], [0.0, 11.106, 0.0], [0.0, 0.0, 31.966]], "sites_fractional": [["Si", 0.0023, 0.0102, 0.4488], ["Ge", 0.2258, 0.2163, 0.4368], ["Si", 0.9654, 0.4833, 0.4392], ["Ge", 0.2661, 0.7672, 0.4282], ["Si", 0.4814, 0.9654, 0.438], ["Ge", 0.7783, 0.2582, 0.4352], ["Si", 0.5054, 0.506, 0.4404], ["Ge", 0.7722, 0.793, 0.4297], ["Si", 0.116, 0.3756, 0.3971], ["Ge", 0.3782, 0.1143, 0.3946], ["Si", 0.1067, 0.8829, 0.3959], ["Ge", 0.384, 0.6174, 0.3906], ["Si", 0.6196, 0.3713, 0.3966], ["Ge", 0.8968, 0.1228, 0.3919], ["Si", 0.615, 0.879, 0.3877], ["Ge", 0.8782, 0.6248, 0.3919], ["Si", 0.0079, 0.2544, 0.348], ["Ge", 0.2421, 0.9981, 0.3497], ["Si", 0.0035, 0.7502, 0.3489], ["Ge", 0.2431, 0.4968, 0.3502], ["Si", 0.5012, 0.2466, 0.3508], ["Ge", 0.7503, 0.0079, 0.3486], ["Si", 0.5026, 0.7462, 0.3465], ["Ge", 0.741, 0.4996, 0.3498], ["Si", 0.1223, 0.125, 0.304], ["Ge", 0.3778, 0.375, 0.304], ["Si", 0.1223, 0.625, 0.304], ["Ge", 0.3778, 0.875, 0.304], ["Si", 0.6223, 0.125, 0.304], ["Ge", 0.8778, 0.375, 0.304], ["Si", 0.6223, 0.625, 0.304], ["Ge", 0.8778, 0.875, 0.304], ["Si", 0.0027, 0.0, 0.2606], ["Ge", 0.2472, 0.25, 0.2606], ["Si", 0.0027, 0.5, 0.2606], ["Ge", 0.2472, 0.75, 0.2606], ["Si", 0.5027, 0.0, 0.2606], ["Ge", 0.7472, 0.25, 0.2606], ["Si", 0.5027, 0.5, 0.2606], ["Ge", 0.7472, 0.75, 0.2606], ["Si", 0.1223, 0.375, 0.2171], ["Ge", 0.3778, 0.125, 0.2171], ["Si", 0.1223, 0.875, 0.2171], ["Ge", 0.3778, 0.625, 0.2171], ["Si", 0.6223, 0.375, 0.2171], ["Ge", 0.8778, 0.125, 0.2171], ["Si", 0.6223, 0.875, 0.2171], ["Ge", 0.8778, 0.625, 0.2171], ["Si", 0.0027, 0.25, 0.1737], ["Ge", 0.2472, 0.0, 0.1737], ["Si", 0.0027, 0.75, 0.1737], ["Ge", 0.2472, 0.5, 0.1737], ["Si", 0.5027, 0.25, 0.1737], ["Ge", 0.7472, 0.0, 0.1737], ["Si", 0.5027, 0.75, 0.1737], ["Ge", 0.7472, 0.5, 0.1737], ["Si", 0.1223, 0.125, 0.1303], ["Ge", 0.3778, 0.375, 0.1303], ["Si", 0.1223, 0.625, 0.1303], ["Ge", 0.3778, 0.875, 0.1303], ["Si", 0.6223, 0.125, 0.1303], ["Ge", 0.8778, 0.375, 0.1303], ["Si", 0.6223, 0.625, 0.1303], ["Ge", 0.8778, 0.875, 0.1303], ["Si", 0.0041, 0.9982, 0.0869], ["Ge", 0.246, 0.2504, 0.0863], ["Si", 0.0039, 0.5046, 0.0893], ["Ge", 0.2496, 0.7457, 0.0871], ["Si", 0.4989, 0.0061, 0.0872], ["Ge", 0.7475, 0.2461, 0.0852], ["Si", 0.5034, 0.5031, 0.0876], ["Ge", 0.7517, 0.7449, 0.0872], ["Si", 0.1295, 0.3924, 0.0465], ["Ge", 0.3754, 0.1292, 0.0416], ["Si", 0.1254, 0.873, 0.0458], ["Ge", 0.3879, 0.6314, 0.0436], ["Si", 0.6209, 0.3803, 0.0447], ["Ge", 0.8918, 0.1272, 0.0411], ["Si", 0.6195, 0.8718, 0.0487], ["Ge", 0.892, 0.629, 0.0444], ["Si", 0.9958, 0.2885, 0.0052], ["Ge", 0.2568, 0.9808, 0.9993], ["Si", 0.0114, 0.7552, 0.9995], ["Ge", 0.2738, 0.4972, 0.9989], ["Si", 0.4762, 0.283, 0.0032], ["Ge", 0.7412, 0.9948, 0.005], ["Si", 0.4844, 0.7793, 0.0022], ["Ge", 0.7744, 0.4866, 0.0052], ["O", 0.0979, 0.6966, 0.964], ["O", 0.8715, 0.3591, 0.998], ["O", 0.6019, 0.2942, 0.6656], ["O", 0.7271, 0.8303, 0.7554], ["Hf", 0.6458, 0.9296, 0.7051], ["O", 0.1124, 0.7714, 0.5466], ["O", 0.401, 0.1482, 0.7802], ["Hf", 0.0662, 0.9395, 0.5548], ["O", 0.1756, 0.8548, 0.7815], ["O", 0.3662, 0.1785, 0.6598], ["O", 0.8415, 0.7675, 0.817], ["O", 0.9395, 0.3654, 0.9106], ["Hf", 0.7915, 0.032, 0.6146], ["O", 0.6394, 0.4939, 0.8252], ["O", 0.2817, 0.646, 0.6329], ["Hf", 0.2879, 0.499, 0.5978], ["Hf", 0.3352, 0.9441, 0.7733], ["Si", 0.3226, 0.3814, 0.5053], ["O", 0.9648, 0.9441, 0.909], ["O", 0.6017, 0.726, 0.8176], ["O", 0.5935, 0.6108, 0.4597], ["Hf", 0.971, 0.8188, 0.6575], ["Si", 0.8834, 0.8335, 0.925], ["O", 0.7123, 0.4451, 0.5934], ["O", 0.0453, 0.0859, 0.6853], ["O", 0.8593, 0.2864, 0.6943], ["Si", 0.5419, 0.0996, 0.9365], ["O", 0.6852, 0.6082, 0.5349], ["Si", 0.7061, 0.4477, 0.7827], ["Si", 0.1198, 0.7505, 0.7537], ["O", 0.1713, 0.0477, 0.5914], ["Hf", 0.7597, 0.3235, 0.6344], ["O", 0.5041, 0.9706, 0.7425], ["Si", 0.3165, 0.3118, 0.6656], ["O", 0.0309, 0.664, 0.783], ["O", 0.745, 0.9839, 0.5566], ["O", 0.8508, 0.9301, 0.4472], ["O", 0.0506, 0.1533, 0.898], ["O", 0.6403, 0.0235, 0.9641], ["O", 0.5046, 0.7562, 0.5213], ["O", 0.9443, 0.921, 0.6011], ["Hf", 0.1201, 0.6, 0.5206], ["Si", 0.9868, 0.5362, 0.6078], ["O", 0.6845, 0.1904, 0.6003], ["Hf", 0.8642, 0.7059, 0.7513], ["Si", 0.2758, 0.7888, 0.6413], ["Hf", 0.0219, 0.2565, 0.6626], ["O", 0.6738, 0.9546, 0.8235], ["O", 0.1789, 0.3549, 0.8952], ["O", 0.9248, 0.7125, 0.9028], ["O", 0.2641, 0.3745, 0.8088], ["Hf", 0.3132, 0.4314, 0.8638], ["O", 0.8983, 0.1819, 0.6233], ["Hf", 0.9857, 0.6614, 0.8473], ["Si", 0.075, 0.1171, 0.7334], ["O", 0.3008, 0.621, 0.5512], ["Hf", 0.7353, 0.0007, 0.4967], ["O", 0.1559, 0.0068, 0.9569], ["O", 0.272, 0.9537, 0.5313], ["O", 0.613, 0.0203, 0.6501], ["O", 0.4001, 0.4146, 0.6423], ["O", 0.9863, 0.9924, 0.5014], ["O", 0.8971, 0.5702, 0.5687], ["O", 0.2804, 0.774, 0.916], ["O", 0.8178, 0.9363, 0.67], ["Si", 0.6175, 0.755, 0.9176], ["Si", 0.0627, 0.2903, 0.9144], ["O", 0.3936, 0.7768, 0.7631], ["O", 0.9416, 0.4166, 0.633], ["O", 0.805, 0.3422, 0.7899], ["O", 0.4342, 0.4455, 0.479], ["O", 0.3487, 0.347, 0.7147], ["Si", 0.3568, 0.7063, 0.7218], ["O", 0.1839, 0.3383, 0.6465], ["Si", 0.7059, 0.8237, 0.8074], ["O", 0.3743, 0.8684, 0.991], ["O", 0.6421, 0.6291, 0.8905], ["O", 0.3733, 0.3757, 0.9893], ["Si", 0.579, 0.2648, 0.8684], ["O", 0.9581, 0.1067, 0.7631], ["Hf", 0.3311, 0.7824, 0.5258], ["O", 0.2135, 0.6678, 0.7281], ["O", 0.7636, 0.5393, 0.9545], ["O", 0.5673, 0.7249, 0.965], ["Si", 0.5667, 0.6082, 0.845], ["Si", 0.6195, 0.6917, 0.5015], ["Hf", 0.567, 0.075, 0.7945], ["O", 0.4118, 0.9617, 0.8283], ["O", 0.2292, 0.7083, 0.4793], ["O", 0.1093, 0.5061, 0.5805], ["O", 0.3784, 0.8668, 0.4546], ["O", 0.4449, 0.3211, 0.8748], ["O", 0.1188, 0.106, 0.4524], ["Si", 0.1935, 0.6633, 0.9249], ["Si", 0.0938, 0.0186, 0.9097], ["O", 0.6111, 0.7708, 0.6798], ["Si", 0.7034, 0.6693, 0.6639], ["O", 0.5355, 0.2263, 0.9621], ["O", 0.0005, 0.6537, 0.6356], ["O", 0.3511, 0.3793, 0.5548], ["O", 0.8701, 0.3815, 0.4543], ["Hf", 0.5258, 0.4446, 0.6979], ["O", 0.9956, 0.5724, 0.4776], ["O", 0.0813, 0.2686, 0.9655], ["O", 0.2638, 0.5468, 0.9458], ["O", 0.3333, 0.8621, 0.5995], ["O", 0.5182, 0.8291, 0.8937], ["O", 0.4219, 0.0818, 0.583], ["O", 0.1899, 0.9724, 0.8764], ["O", 0.7567, 0.1702, 0.481], ["O", 0.5646, 0.0023, 0.4772], ["O", 0.6069, 0.2312, 0.8205], ["O", 0.436, 0.589, 0.7133], ["Hf", 0.7994, 0.4669, 0.8988], ["O", 0.7777, 0.5598, 0.7619], ["O", 0.7281, 0.6783, 0.6134], ["O", 0.4126, 0.0361, 0.9316], ["O", 0.9032, 0.8344, 0.9768], ["O", 0.8305, 0.6987, 0.6883], ["O", 0.5881, 0.1307, 0.8903], ["O", 0.6774, 0.3464, 0.8917], ["O", 0.1395, 0.6152, 0.8801], ["Hf", 0.3607, 0.9149, 0.8881], ["O", 0.6915, 0.0958, 0.7461], ["Si", 0.3043, 0.0015, 0.579], ["O", 0.7391, 0.8366, 0.9206], ["O", 0.3553, 0.8081, 0.6838], ["Hf", 0.8221, 0.2133, 0.7495], ["Hf", 0.2763, 0.2592, 0.7634], ["O", 0.7142, 0.7947, 0.4846], ["O", 0.6061, 0.3969, 0.7502], ["O", 0.4282, 0.575, 0.8533], ["O", 0.3007, 0.2493, 0.4848], ["O", 0.1068, 0.2643, 0.7276], ["O", 0.0112, 0.8007, 0.7225], ["O", 0.8877, 0.5258, 0.8482], ["Hf", 0.5219, 0.1555, 0.6278], ["O", 0.1449, 0.8456, 0.6493], ["Si", 0.7518, 0.5756, 0.5775], ["O", 0.2012, 0.0778, 0.7546], ["O", 0.2008, 0.4569, 0.4968], ["O", 0.6654, 0.5314, 0.6733]]}, "structure_after_r2scan": {"lattice_angstrom": [[11.106, 0.0, 0.0], [0.0, 11.106, 0.0], [0.0, 0.0, 31.966]], "sites_fractional": [["Si", 0.0016, 0.0075, 0.4431], ["Ge", 0.2231, 0.2147, 0.4345], ["Si", 0.9653, 0.4821, 0.4356], ["Ge", 0.2699, 0.7681, 0.425], ["Si", 0.4853, 0.9649, 0.4341], ["Ge", 0.7772, 0.2599, 0.4326], ["Si", 0.5045, 0.5041, 0.4365], ["Ge", 0.7707, 0.7869, 0.4257], ["Si", 0.1159, 0.3733, 0.3959], ["Ge", 0.3789, 0.1164, 0.3937], ["Si", 0.1105, 0.8792, 0.3941], ["Ge", 0.3818, 0.6159, 0.3885], ["Si", 0.6198, 0.3697, 0.3949], ["Ge", 0.8934, 0.1249, 0.39], ["Si", 0.615, 0.8745, 0.3852], ["Ge", 0.878, 0.6235, 0.3895], ["Si", 0.0069, 0.2539, 0.3467], ["Ge", 0.2437, 0.998, 0.3487], ["Si", 0.0037, 0.75, 0.3475], ["Ge", 0.241, 0.4943, 0.3488], ["Si", 0.5004, 0.2464, 0.3494], ["Ge", 0.7497, 0.0061, 0.3473], ["Si", 0.5005, 0.7443, 0.3448], ["Ge", 0.7404, 0.498, 0.3485], ["Si", 0.1223, 0.125, 0.304], ["Ge", 0.3778, 0.375, 0.304], ["Si", 0.1223, 0.625, 0.304], ["Ge", 0.3778, 0.875, 0.304], ["Si", 0.6223, 0.125, 0.304], ["Ge", 0.8778, 0.375, 0.304], ["Si", 0.6223, 0.625, 0.304], ["Ge", 0.8778, 0.875, 0.304], ["Si", 0.0027, 0.0, 0.2606], ["Ge", 0.2472, 0.25, 0.2606], ["Si", 0.0027, 0.5, 0.2606], ["Ge", 0.2472, 0.75, 0.2606], ["Si", 0.5027, 0.0, 0.2606], ["Ge", 0.7472, 0.25, 0.2606], ["Si", 0.5027, 0.5, 0.2606], ["Ge", 0.7472, 0.75, 0.2606], ["Si", 0.1223, 0.375, 0.2171], ["Ge", 0.3778, 0.125, 0.2171], ["Si", 0.1223, 0.875, 0.2171], ["Ge", 0.3778, 0.625, 0.2171], ["Si", 0.6223, 0.375, 0.2171], ["Ge", 0.8778, 0.125, 0.2171], ["Si", 0.6223, 0.875, 0.2171], ["Ge", 0.8778, 0.625, 0.2171], ["Si", 0.0027, 0.25, 0.1737], ["Ge", 0.2472, 0.0, 0.1737], ["Si", 0.0027, 0.75, 0.1737], ["Ge", 0.2472, 0.5, 0.1737], ["Si", 0.5027, 0.25, 0.1737], ["Ge", 0.7472, 0.0, 0.1737], ["Si", 0.5027, 0.75, 0.1737], ["Ge", 0.7472, 0.5, 0.1737], ["Si", 0.1223, 0.125, 0.1303], ["Ge", 0.3778, 0.375, 0.1303], ["Si", 0.1223, 0.625, 0.1303], ["Ge", 0.3778, 0.875, 0.1303], ["Si", 0.6223, 0.125, 0.1303], ["Ge", 0.8778, 0.375, 0.1303], ["Si", 0.6223, 0.625, 0.1303], ["Ge", 0.8778, 0.875, 0.1303], ["Si", 0.0026, 0.9985, 0.0862], ["Ge", 0.2475, 0.2486, 0.0863], ["Si", 0.0038, 0.5041, 0.0886], ["Ge", 0.2495, 0.7456, 0.0866], ["Si", 0.4986, 0.0053, 0.0868], ["Ge", 0.7476, 0.2466, 0.0843], ["Si", 0.5047, 0.5017, 0.0866], ["Ge", 0.7519, 0.7449, 0.087], ["Si", 0.127, 0.3867, 0.046], ["Ge", 0.3749, 0.1266, 0.04], ["Si", 0.1222, 0.8705, 0.0444], ["Ge", 0.3866, 0.6295, 0.0419], ["Si", 0.621, 0.3779, 0.0418], ["Ge", 0.8917, 0.1269, 0.0387], ["Si", 0.6158, 0.8673, 0.0478], ["Ge", 0.8897, 0.6271, 0.0426], ["Si", 0.9957, 0.287, 0.0022], ["Ge", 0.2557, 0.9773, 0.9991], ["Si", 0.0068, 0.7553, 0.9975], ["Ge", 0.2707, 0.4914, 0.9991], ["Si", 0.4738, 0.2798, 0.0008], ["Ge", 0.732, 0.9996, 0.007], ["Si", 0.4832, 0.778, 0.9997], ["Ge", 0.776, 0.4839, 0.002], ["O", 0.0916, 0.6993, 0.9611], ["O", 0.8742, 0.3586, 0.9912], ["O", 0.603, 0.2925, 0.6611], ["O", 0.7253, 0.8254, 0.7496], ["Hf", 0.6481, 0.926, 0.6991], ["O", 0.1112, 0.7748, 0.5414], ["O", 0.4073, 0.1481, 0.7745], ["Hf", 0.0649, 0.9417, 0.5493], ["O", 0.1787, 0.854, 0.775], ["O", 0.3665, 0.1808, 0.6539], ["O", 0.8436, 0.7684, 0.8105], ["O", 0.9538, 0.3633, 0.9045], ["Hf", 0.7924, 0.0323, 0.6099], ["O", 0.6455, 0.4902, 0.8211], ["O", 0.2829, 0.6484, 0.6275], ["Hf", 0.2877, 0.4991, 0.5936], ["Hf", 0.3379, 0.9424, 0.768], ["Si", 0.3214, 0.3807, 0.5011], ["O", 0.9535, 0.9707, 0.9135], ["O", 0.6049, 0.7189, 0.8125], ["O", 0.59, 0.6111, 0.4557], ["Hf", 0.9726, 0.8196, 0.6521], ["Si", 0.8799, 0.8483, 0.9233], ["O", 0.7128, 0.4407, 0.5882], ["O", 0.0502, 0.0861, 0.6788], ["O", 0.8628, 0.2855, 0.6898], ["Si", 0.5428, 0.0964, 0.9339], ["O", 0.6814, 0.6017, 0.5303], ["Si", 0.7115, 0.4479, 0.7781], ["Si", 0.1226, 0.7473, 0.7485], ["O", 0.1701, 0.0523, 0.5856], ["Hf", 0.7614, 0.3231, 0.6302], ["O", 0.5069, 0.9685, 0.7366], ["Si", 0.3198, 0.3149, 0.6603], ["O", 0.0341, 0.6638, 0.7787], ["O", 0.7483, 0.9826, 0.5524], ["O", 0.8509, 0.9244, 0.4407], ["O", 0.0741, 0.1556, 0.8931], ["O", 0.6373, 0.0226, 0.964], ["O", 0.5061, 0.7571, 0.5174], ["O", 0.9457, 0.9225, 0.5964], ["Hf", 0.1216, 0.6017, 0.5157], ["Si", 0.9874, 0.5365, 0.6021], ["O", 0.6853, 0.1904, 0.5956], ["Hf", 0.8671, 0.7057, 0.7462], ["Si", 0.2767, 0.7908, 0.6359], ["Hf", 0.0251, 0.2577, 0.657], ["O", 0.6708, 0.9494, 0.8176], ["O", 0.1947, 0.3564, 0.8937], ["O", 0.9359, 0.7445, 0.8954], ["O", 0.2723, 0.3684, 0.8043], ["Hf", 0.3273, 0.4207, 0.8591], ["O", 0.8999, 0.1826, 0.6183], ["Hf", 0.9901, 0.6691, 0.8438], ["Si", 0.0808, 0.1178, 0.7269], ["O", 0.3015, 0.6215, 0.5467], ["Hf", 0.7433, 0.9972, 0.4923], ["O", 0.1603, 0.0097, 0.9556], ["O", 0.2704, 0.9559, 0.5259], ["O", 0.6128, 0.0181, 0.6447], ["O", 0.4047, 0.4166, 0.6371], ["O", 0.9782, 0.9914, 0.4962], ["O", 0.8966, 0.5667, 0.5629], ["O", 0.2859, 0.7645, 0.915], ["O", 0.8195, 0.936, 0.6653], ["Si", 0.616, 0.754, 0.914], ["Si", 0.0772, 0.2904, 0.9116], ["O", 0.3977, 0.7753, 0.7574], ["O", 0.9434, 0.4173, 0.6278], ["O", 0.8117, 0.3435, 0.7846], ["O", 0.4349, 0.4377, 0.4741], ["O", 0.354, 0.3473, 0.7095], ["Si", 0.3597, 0.7061, 0.7159], ["O", 0.1875, 0.3439, 0.6407], ["Si", 0.7061, 0.819, 0.8018], ["O", 0.3746, 0.8686, 0.9879], ["O", 0.6448, 0.6278, 0.8872], ["O", 0.3718, 0.3734, 0.9863], ["Si", 0.5931, 0.2549, 0.8649], ["O", 0.9645, 0.1089, 0.757], ["Hf", 0.333, 0.7838, 0.523], ["O", 0.217, 0.6652, 0.7228], ["O", 0.772, 0.5395, 0.9508], ["O", 0.5636, 0.7249, 0.9612], ["Si", 0.5733, 0.6038, 0.8418], ["Si", 0.6195, 0.6902, 0.4976], ["Hf", 0.5719, 0.0728, 0.788], ["O", 0.4034, 0.9586, 0.8242], ["O", 0.2321, 0.7103, 0.4759], ["O", 0.1101, 0.5064, 0.5752], ["O", 0.3812, 0.8684, 0.4508], ["O", 0.4576, 0.3099, 0.869], ["O", 0.1185, 0.1021, 0.4493], ["Si", 0.1912, 0.6602, 0.924], ["Si", 0.0942, 0.0192, 0.9093], ["O", 0.6129, 0.7687, 0.6728], ["Si", 0.7065, 0.6668, 0.6584], ["O", 0.5287, 0.2239, 0.9584], ["O", 0.001, 0.6557, 0.629], ["O", 0.3501, 0.381, 0.5505], ["O", 0.8686, 0.3829, 0.4515], ["Hf", 0.5299, 0.444, 0.6932], ["O", 0.9966, 0.573, 0.4734], ["O", 0.0842, 0.2681, 0.9628], ["O", 0.2545, 0.5438, 0.9467], ["O", 0.3322, 0.8647, 0.5938], ["O", 0.5162, 0.8226, 0.8882], ["O", 0.4222, 0.0833, 0.5775], ["O", 0.1789, 0.9519, 0.8762], ["O", 0.7622, 0.1671, 0.4775], ["O", 0.5721, 0.001, 0.4725], ["O", 0.622, 0.2209, 0.817], ["O", 0.4403, 0.5907, 0.706], ["Hf", 0.81, 0.461, 0.8965], ["O", 0.7815, 0.5596, 0.7565], ["O", 0.73, 0.6746, 0.6078], ["O", 0.4157, 0.031, 0.9255], ["O", 0.8972, 0.8316, 0.9747], ["O", 0.8326, 0.698, 0.6829], ["O", 0.6013, 0.1254, 0.8891], ["O", 0.6891, 0.3409, 0.8874], ["O", 0.1354, 0.6167, 0.8789], ["Hf", 0.3574, 0.9073, 0.8846], ["O", 0.6966, 0.0935, 0.7401], ["Si", 0.3028, 0.0056, 0.5733], ["O", 0.7356, 0.8386, 0.9173], ["O", 0.3562, 0.8102, 0.6785], ["Hf", 0.8262, 0.2126, 0.7448], ["Hf", 0.2814, 0.2575, 0.7577], ["O", 0.7186, 0.7893, 0.4813], ["O", 0.6103, 0.3977, 0.7457], ["O", 0.4349, 0.5673, 0.8494], ["O", 0.295, 0.2467, 0.483], ["O", 0.1131, 0.2648, 0.7208], ["O", 0.015, 0.7967, 0.7169], ["O", 0.8873, 0.5368, 0.8473], ["Hf", 0.5238, 0.1548, 0.6227], ["O", 0.146, 0.8476, 0.6435], ["Si", 0.7519, 0.5711, 0.5723], ["O", 0.2069, 0.0777, 0.7481], ["O", 0.2033, 0.4604, 0.4912], ["O", 0.6705, 0.528, 0.668]]}, "definitions": "The barrier for holes is the channel's valence edge less the insulator's, and that for electrons is the insulator's conduction edge less the channel's. By our own rule, the glass's valence edge passes over one filled level for every 20 anions, which in oxides usually puts it 0.2 to 0.7 eV under the highest, and with nitrogen can put it further. Its conduction edge passes over up to as many empty levels that are spread over fewer than ten atoms.", "run_times": ["r²SCAN and HSE06 on the channel's crystal in our DFT code (8 atoms): 40 s on 16 vCPUs (AMD EPYC).", "melt, quench and vibrations of the glass with PET-MAD, 6 runs (108 atoms): 848 to 2,033 s each on 4 vCPUs (AMD EPYC, Intel Xeon).", "r²SCAN relaxation of the glass in our DFT code, 6 runs (108 atoms): 125 to 521 s each on 16 vCPUs (AMD EPYC, Intel Xeon).", "levels of the glass in our DFT code, once with HSE06 and twice with dielectric-dependent PBE0, 6 runs (108 atoms): 339 to 556 s each on 16 vCPUs (AMD EPYC).", "melt and quench of the insulator on the channel with PET-MAD, 10 runs (230 atoms): 612 to 1,210 s each on 16 vCPUs (AMD EPYC, Intel Xeon).", "r²SCAN relaxation of the stack in our DFT code, 10 runs (230 atoms): 181 to 719 s each on 16 vCPUs (AMD EPYC, Intel Xeon)."]}